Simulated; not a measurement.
{"formula": "CoZr3Se6", "space_group": "R-3", "property": "band gap", "method": {"name": "HSE06, without phonons or spin–orbit coupling", "program": "dft", "known_error": "In our tests HSE06 left no gap in two magnets that are measured to have one of about 1 eV or more."}, "notes": ["The calculation keeps the crystal's symmetry, so it could miss a gap that needs orbitals or charges to order, or atoms to pair.", "The remaining notes are on the crystal's structure and ground state.", "Without a U, r²SCAN can turn an insulating sulfide or selenide with moments into a metal, as r²SCAN did GaV₄S₈ in our tests, though most such metals had no gap in HSE06 either.", "r²SCAN can give a metal moments that are too large, or that the real one lacks, and can choose the wrong order.", "r²SCAN puts the magnetic metals Cr, Fe and Co too low in energy beside many of their compounds, so this crystal's energy above the hull may be too high."], "caution": "The crystal's structure or ground state is in some doubt; see the notes after the results.", "structure": {"cell": {"a": 6.508, "c": 18.368}, "sites": [["Co", "3a", 0, 0, 0], ["Zr", "3b", 0, 0, 0.5], ["Zr", "6c", 0, 0, 0.1669], ["Se", "18f", 0.0014, 0.3326, 0.0786]], "relaxed_in": "r²SCAN", "starting_structure": "a calculated one from the Materials Project"}, "values": {"band_gap_eV": 0.0}, "ground_state": {"method": "r²SCAN", "program": "dft", "energy_above_hull_meV_per_atom": 53, "band_gap_eV": 0.0, "magnetic_order": "antiferromagnetic", "kind_of_order_is_decided_in_this_method": false}, "notes_on_the_results": {"notes": ["The remaining notes are on the crystal's structure and ground state.", "The magnetic order is undecided, since the lowest states are too close to rank with confidence."]}, "run_times": {"this_property": ["HSE06 single point with band energies, 2 runs (20 atoms, 32 k-points, bands at 8 k-points, spin-polarised): 6.1 to 6.2 min each on 32 vCPUs (Intel Xeon).", "PBEsol+U single point, 2 runs (20 atoms, 8 k-points, spin-polarised): 19 to 21 s each on 4 vCPUs (Intel Xeon).", "PBEsol+U search for the lowest filling of the orbitals (20 atoms, 8 k-points, spin-polarised, light settings): 83 s on 4 vCPUs (Intel Xeon).", "Together these used 6.7 vCPU-hours."]}}